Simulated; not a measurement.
{"formula": "BaNi6P2", "space_group": "P4/mmm", "property": "orbital make-up of the electronic states", "method": {"name": "r²SCAN, with Löwdin's projections of the states", "program": "our DFT code", "known_error": "In our tests on 61 crystals, our DFT code and VASP agreed within 0.05 eV on a centre and 1 point on a share nine times in ten, but another choice of orbitals often changes a share by 10 to 60% of itself, and typically moves a centre by 0.1 eV, or by 0.3 for an early metal's d and 0.7 for a metal's p."}, "notes": ["Our DFT code projects the states on free atoms' orbitals, made orthogonal by Löwdin's method, and our own script averages over energy, so counts and shares are approximate.", "A shell's centre is the mean energy of the middle 80% of its filled states, over all its element's atoms, and its marks are the means around their 10% and 90% points. Its count includes its share of the bonds, so a formally empty shell has one too.", "Energies are from the Fermi level, and states are counted down to −12 eV, or −17 for Ba 5p and P 3p. A shell may have gaps between its marks, so its centre is a mean and needn't be a level. Weight in a distant band can pull a mark far out, and the centre too.", "Densities of states are of both spins, and are converged to about 5%, except beside narrow peaks and in dips. Those at the Fermi level are averaged over about 0.1 eV, so beside a steep edge they take in its tail.", "The rest of the states lies in shells that aren't named, such as most elements' outer s, or in no orbital, as between the atoms. Most metals' empty p shells aren't projected on, so their neighbours' counts and shares take in part of that weight.", "The empty d shell of Ba is projected on for the shares, and not for the counts.", "The d shell of Ba is wide enough to take in part of the neighbours' states, so its weight at the Fermi level can be too high.", "These states are calculated without spin–orbit coupling, which would split Ba 5p.", "The remaining notes are on the crystal's structure and ground state.", "r²SCAN can give a metal moments that are too large, or that the real one lacks, and can choose the wrong order."], "caution": "The crystal's structure or ground state is in some doubt; see the notes after the results.", "values": {"filled_shells": {"Ba 5p": {"electrons_per_atom": 6.0, "centre_eV": -13.79, "lower_mark_eV": -14.4, "upper_mark_eV": -12.6}, "Ni 3d": {"electrons_per_atom": 8.9, "centre_eV": -2.03, "lower_mark_eV": -4.0, "upper_mark_eV": -0.5}, "P 3p": {"electrons_per_atom": 4.1, "centre_eV": -4.22, "lower_mark_eV": -6.2, "upper_mark_eV": -1.1}}, "states_at_the_fermi_level_per_eV_per_atom": 0.9, "mean_states_per_eV_per_atom_in_ranges_from_the_fermi_level": {"−1.5 to 0 eV": 1.64, "−0.3 to 0 eV": 1.17, "0 to 0.3 eV": 0.69, "0 to 1.5 eV": 0.52}, "shares_at_the_fermi_level_percent": {"Ni 3d": 81, "P 3p": 9, "Ba 5d": 3, "the rest": 7}, "states_at_the_fermi_level_per_eV_per_atom_of_its_element": {"Ba 5d": 0.26, "Ni 3d": 1.09, "P 3p": 0.36}}, "structure": {"cell": {"a": 3.867, "c": 8.927}, "sites": [["Ba", "1a", 0, 0, 0], ["Ni", "1b", 0, 0, 0.5], ["Ni", "1d", 0.5, 0.5, 0.5], ["Ni", "4i", 0, 0.5, 0.3336], ["P", "2h", 0.5, 0.5, 0.2201]], "relaxed_in": "r²SCAN", "starting_structure": "a calculated one from the Alexandria database"}, "ground_state": {"method": "r²SCAN", "program": "our DFT code", "energy_above_hull_meV_per_atom": 91, "magnetic_order": "ferromagnetic", "kind_of_order_is_decided_in_this_method": false}, "notes_on_the_results": {"notes": ["Within 1.5 eV of the Fermi level the density of states, per eV and atom and averaged over about 0.1 eV, is highest (2.39) at −0.90 eV. It stays above half of that from −2.08 to −0.48 eV, which reaches beyond those 1.5 eV. Within 1.5 eV of the Fermi level it is lowest (0.35) at +1.00 eV.", "The remaining notes are on the crystal's structure and ground state.", "The magnetic order is undecided, since the lowest states are too close to rank with confidence."]}, "run_times": {"this_property": ["Our DFT code, r²SCAN single point with density of states, 4 runs (9 atoms, 2,312-point k-mesh for the density of states, spin-polarised): from 86 s (1,176 k-points) to 2.4 min (324 k-points) on 16 vCPUs (AMD EPYC), summing to 7.6 min.", "Of these, the runs added for the analysis of the shells (methods run: r²SCAN) used 61 vCPU-minutes.", "Of these, the runs added for the analysis of the Fermi level (methods run: r²SCAN) used 61 vCPU-minutes.", "A calculation may also rest on runs that weren't added for it."]}}